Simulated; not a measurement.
{"formula": "InSi23", "space_group": "Pm-3n", "property": "relaxed structure and formation energy", "method": {"name": "r²SCAN", "program": "dft", "known_error": "On alloys and other crystals with few anions or none in our tests, it missed measured formation enthalpies by 0.05 eV per atom and volumes by 1.5% on average. Its competing phases and elements may have used one too. Put on one zero, their energies agreed within 0.13 meV per atom in nine of ten, but about one magnetic run in fifty ended in another state."}, "notes": ["A learned potential took the relaxation's first steps, and DFT finished it. No distortion of lower symmetry was looked for, except any that an order of spins or orbitals brings, so the crystal may be unstable against one.", "The hull is built from a list of measured and predicted phases of these elements, in the same method. Most of those were relaxed by a learned potential and then loosely by DFT, which in a few left the potential's cell as it was.", "The states at the Fermi level are averaged over about 0.1 eV.", "A label such as Si1 counts that element's sites, in the structure's order.", "Our list of phases has no other structure of this formula, so none was compared."], "values": {"formation_energy_eV_per_atom": 0.118, "energy_above_hull_meV_per_atom": 118, "cohesive_energy_eV_per_atom": 4.46, "band_gap_eV": 0.0, "states_at_fermi_level_per_eV_per_atom": 0.19, "unenhanced_sommerfeld_coefficient_mJ_per_K2_per_mol_of_atoms": 0.45, "density_g_per_cm3": 2.37, "volume_Å3_per_atom": 22.17, "magnetic_order": "none", "dimensions_of_bonding": 3, "is_polar": false, "nearest_neighbours_Å": {"Si–Si": 2.35, "In–Si": 3.25}, "neighbours": {"In": "20 Si (8 at 3.25 and 12 at 3.37 Å)", "Si1": "4 Si at 2.38 Å [tetrahedron]", "Si2": "4 Si (1 at 2.35 and 3 at 2.36 Å) and 1 In at 3.25 Å", "Si3": "4 Si (2 at 2.36, 1 at 2.38 and 1 at 2.39 Å) and 1 In at 3.37 Å"}, "lowest_mixture_of_other_formulas": [{"formula": "Si", "share_of_atoms": 0.958}, {"formula": "In", "share_of_atoms": 0.042}], "energy_above_that_mixture_meV_per_atom": 118}, "structure": {"cell": {"a": 10.21}, "sites": [["In", "2a", 0, 0, 0], ["Si", "6c", 0.25, 0, 0.5], ["Si", "16i", 0.1836, 0.1836, 0.1836], ["Si", "24k", 0, 0.3083, 0.1173]], "relaxed_in": "r²SCAN", "before_relaxation": {"source": "a calculated one from the Alexandria database", "space_group": "Pm-3n", "cell": {"a": 10.242}, "sites": [["In", "2a", 0, 0, 0], ["Si", "6c", 0.25, 0, 0.5], ["Si", "16i", 0.1835, 0.1835, 0.1835], ["Si", "24k", 0, 0.3082, 0.1172]]}}, "notes_on_the_results": {"notes": ["The formation energy is relative to tetragonal In and diamond Si.", "No moments survive from a start with parallel spins.", "Its Fermi level lies about 0.3 eV above a gap of about 1.0 eV, with 2 electrons between them for every 48 atoms."]}, "run_times": {"relaxation_and_ground_state": ["The learned potential PET-MAD, first guess at the structure, which DFT may not use (48 atoms): 12 s on 4 vCPUs (AMD EPYC).", "r²SCAN single point, 3 runs (48 atoms): from 8 s (32 k-points, light settings) to 12 s (32 k-points, spin-polarised, light settings) on 16 vCPUs (AMD EPYC), summing to 32 s.", "r²SCAN relaxation, 2 runs (48 atoms): 15 s (5×5×5 k-mesh, 2 steps) and 17 s (54 k-points, 5 steps) on 16 vCPUs (AMD EPYC).", "r²SCAN single point with band energies (48 atoms, 54 k-points, bands at 19 k-points): 17 s on 16 vCPUs (AMD EPYC).", "Together these used 22 vCPU-minutes."]}}